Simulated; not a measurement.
{"formula": "SrCuInP2", "space_group": "C2/m", "property": "effective masses", "method": {"name": "r²SCAN without spin–orbit coupling or phonons, as the bare bands' conductivity masses, averaged over each edge's carriers at 300 K", "program": "The DFT code and BoltzTraP2 26.3.1"}, "notes": ["A carrier's mass is the harmonic mean over directions.", "The distance to the next band is the least at one k-point, among the states within 0.1 eV of the edge.", "Coordinates of k are in the reciprocal axes of the conventional cell."], "caution": "Some of these results are doubtful; see the notes after them.", "structure": {"cell": {"a": 15.069, "b": 4.085, "c": 8.102, "beta": 103.67}, "sites": [["Sr", "4i", 0.2164, 0, 0.2324], ["Cu", "4i", 0.1216, 0, 0.5548], ["In", "4i", 0.4607, 0, 0.2651], ["P", "4i", 0.1346, 0, 0.8498], ["P", "4i", 0.3748, 0, 0.5817]], "relaxed_in": "r²SCAN", "starting_structure": "a calculated one from the Alexandria database"}, "values": {"electron_mass_mₑ": 0.4, "electron_masses_by_direction_mₑ": {"at 11° from a": 0.26, "along b": 0.47, "at 11° from the normal to the ab plane": 0.69}, "electron_density_of_states_mass_mₑ": 0.52, "effective_density_of_conduction_states_at_300_K_per_cm3": 9.5e+18, "conduction_bottom_at": "zone-boundary point k = (1, 0, 0)", "distance_to_the_next_conduction_band_eV": 0.17, "hole_mass_mₑ": 0.32, "hole_masses_by_direction_mₑ": {"along b": 0.12, "at 4° from the normal to the bc plane": 1.3, "at 4° from c": 5.7}, "hole_density_of_states_mass_mₑ": 0.9, "effective_density_of_valence_states_at_300_K_per_cm3": 2.1e+19, "valence_top_at": "Γ", "distance_to_the_next_valence_band_eV": 0.36}, "ground_state": {"method": "r²SCAN", "program": "dft", "energy_above_hull_meV_per_atom": 92, "magnetic_order": "none"}, "notes_on_the_results": {"notes": ["The gap of these bands, 0.50 eV, is well under HSE06's with spin–orbit coupling, 0.91, so a light band's mass is probably too light.", "The remaining notes are on the crystal's structure and ground state.", "At its size, the gap in r²SCAN is typically 20 to 40% too narrow, by our tests, and can be under half the real one."], "on_the_method": {"known_error": "These bands' gap is far from HSE06's, which our tests don't cover, and a light band's mass can then be off by a factor of two or more."}}, "run_times": {"this_property": ["r²SCAN single point with band energies, 5 runs (10 atoms, 96 k-points): from 8 s (bands at 64 k-points) to 24 s (bands at 320 k-points) on 16 vCPUs (AMD EPYC), summing to 89 s.", "r²SCAN single point with band energies (10 atoms, 96 k-points, bands at 45 k-points): 25 s on 4 vCPUs (AMD EPYC).", "BoltzTraP2, band interpolation and Boltzmann transport (10 atoms, 5 bands, 617 irreducible k-points): 28 s on 4 vCPUs (AMD EPYC).", "Together these used 27 vCPU-minutes."]}}